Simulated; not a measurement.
{"formula": "Mg3HfNi4", "space_group": "P4/mmm", "property": "electric field gradients and quadrupole couplings", "method": {"name": "r²SCAN", "program": "our DFT code", "known_error": "In our tests on 74 crystals, none a known magnet or with a U, 83 quadrupole couplings lay typically 10% from the measured ones, but small ones can be far off, and in four salts with nearly degenerate d orbitals Fe's Mössbauer splittings were mostly 1.6 to 3 times too large."}, "notes": ["The gradients are for atoms at rest. Vzz is the tensor's principal value of largest size. A coupling is the size of eQVzz/h, for the isotope's tabulated quadrupole moment Q (Stone, IAEA, INDC(NDS)-0833, 2021). A site's number counts its element's sites in the structure's order.", "Spin–orbit coupling is left out, which can move the gradients at and beside Hf. In our tests it moved some heavy elements' by next to nothing, and Bi's in Bi₂Se₃ by over half.", "The gradients are those of the magnetic state, whose order, uneven filling of the orbitals or slight distortion can give a site a gradient or an asymmetry that the structure's symmetry forbids. Where it makes a site's atoms differ, the largest is given. An NQR line leaves out the hyperfine field of that order, which would split it."], "caution": "Some of these results are doubtful; see the notes after them.", "values": {"sites": {"Mg1": {"Vzz_1e21_V_per_m2": -0.08, "asymmetry": 0.0, "Vzz_axis": "along c (towards a neighbouring Mg)", "isotope": "25Mg", "quadrupole_coupling_size_MHz": 0.391, "highest_NQR_line_MHz": 0.117}, "Mg2": {"Vzz_1e21_V_per_m2": -0.28, "asymmetry": 0.0, "Vzz_axis": "along c (towards a neighbouring Mg)", "isotope": "25Mg", "quadrupole_coupling_size_MHz": 1.34, "highest_NQR_line_MHz": 0.402}, "Hf": {"Vzz_1e21_V_per_m2": 5.51, "asymmetry": 0.0, "isotope": "177Hf", "quadrupole_coupling_size_MHz": 449, "highest_NQR_line_MHz": 96.2}, "Ni1": {"Vzz_1e21_V_per_m2": -0.7, "asymmetry": 0.0, "isotope": "61Ni", "quadrupole_coupling_size_MHz": 2.74, "highest_NQR_line_MHz": 1.37}, "Ni2": {"Vzz_1e21_V_per_m2": -1.17, "asymmetry": 0.0, "isotope": "61Ni", "quadrupole_coupling_size_MHz": 4.58, "highest_NQR_line_MHz": 2.29}}}, "structure": {"cell": {"a": 3.1, "c": 12.085}, "sites": [["Mg", "1a", 0, 0, 0], ["Mg", "2g", 0, 0, 0.2443], ["Hf", "1b", 0, 0, 0.5], ["Ni", "2h", 0.5, 0.5, 0.1217], ["Ni", "2h", 0.5, 0.5, 0.378]], "relaxed_in": "r²SCAN", "starting_structure": "a calculated one from the Alexandria database"}, "ground_state": {"method": "r²SCAN", "program": "our DFT code", "energy_above_hull_meV_per_atom": 108, "magnetic_order": "antiferromagnetic"}, "notes_on_the_results": {"notes": ["The gradient at Ni1 and Ni2 is less sure than the known error says. In our repeats of gradients over 0.3 × 10²¹ V/m² that passed our other checks, our DFT code's and VASP's sizes differed by over a quarter at 17 of 48 sites of Ni and 12 of 44 of Ir, against 4% of all others.", "At Hf, Ni1 and Ni2, a coarser mesh of k-points may change the gradient by up to a quarter, or by 0.04 × 10²¹ V/m² where it is small.", "The remaining notes are on the crystal's structure and ground state.", "DFT often gives a metal weak moments that the real one lacks, so this one's may not be real."]}, "run_times": {"this_property": ["Our DFT code, r²SCAN single point with electric field gradients, 2 runs (16 atoms, spin-polarised): 64 s (484 k-points) and 2.1 min (800 k-points) on 16 vCPUs (Intel Xeon)."]}}